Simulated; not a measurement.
{"formula": "C6H5F4NO3S", "space_group": "P2_1/c", "property": "orbital make-up of the electronic states", "method": {"name": "r²SCAN+rVV10, with Löwdin's projections of the states", "program": "our DFT code", "known_error": "In our tests on 61 crystals, our DFT code and VASP agreed within 0.05 eV on a centre and 1 point on a share nine times in ten, but another choice of orbitals often changes a share by 10 to 60% of itself, and typically moves a centre by 0.1 eV, or by 0.3 for an early metal's d and 0.7 for a metal's p."}, "notes": ["Our DFT code projects the states on free atoms' orbitals, made orthogonal by Löwdin's method, and our own script averages over energy, so counts and shares are approximate.", "A shell's centre is the mean energy of the middle 80% of its filled states, over all its element's atoms, and its marks are the means around their 10% and 90% points. Its count includes its share of the bonds, so a formally empty shell has one too.", "Energies are from the valence-band top, and states are counted down to −12 eV. A shell may have gaps between its marks, so its centre is a mean and needn't be a level. Weight in a distant band can pull a mark far out, and the centre too.", "The shares of the highest filled and the lowest empty state are means over any states that are degenerate with them. Those within 0.3 eV can differ, since a flatter band nearby can outweigh that state.", "The rest of the states lies in shells that aren't named, such as most elements' outer s, or in no orbital, as between the atoms.", "The remaining notes are on the crystal's structure and ground state.", "In a crystal of molecules, the gap in r²SCAN+rVV10 was typically 35 to 45% narrower than by G₀W₀ in our tests."], "caution": "Some of these results are doubtful; see the notes after them.", "structure": {"cell": {"a": 5.828, "b": 12.265, "c": 12.226, "beta": 103.93}, "sites": [["C", "4e", 0.1111, 0.1639, 0.0358], ["C", "4e", 0.096, 0.6185, 0.529], ["C", "4e", 0.1359, 0.6191, 0.6449], ["C", "4e", 0.2289, 0.2127, 0.8678], ["C", "4e", 0.273, 0.212, 0.9838], ["C", "4e", 0.336, 0.5487, 0.1124], ["H", "4e", 0.1467, 0.1603, 0.1267], ["H", "4e", 0.2263, 0.5802, 0.4916], ["H", "4e", 0.2873, 0.5838, 0.7027], ["H", "4e", 0.342, 0.2466, 0.8177], ["H", "4e", 0.4343, 0.2481, 0.0329], ["O", "4e", 0.0406, 0.594, 0.237], ["O", "4e", 0.4139, 0.5058, 0.3275], ["O", "4e", 0.4119, 0.6964, 0.2679], ["N", "4e", 0.0289, 0.1656, 0.812], ["S", "4e", 0.2947, 0.5907, 0.2517], ["F", "4e", 0.0117, 0.6643, 0.802], ["F", "4e", 0.2245, 0.0443, 0.5771], ["F", "4e", 0.2544, 0.6263, 0.0354], ["F", "4e", 0.4331, 0.0349, 0.3818]], "relaxed_in": "r²SCAN+rVV10", "starting_structure": "a measured one from the Crystallography Open Database"}, "values": {"filled_shells": {"C 2p": {"electrons_per_atom": 2.6, "centre_eV": -5.25, "lower_mark_eV": -10.2, "upper_mark_eV": -1.3}, "H 1s": {"electrons_per_atom": 0.7, "centre_eV": -5.95, "lower_mark_eV": -10.3, "upper_mark_eV": -3.5}, "O 2p": {"electrons_per_atom": 4.9, "centre_eV": -2.43, "lower_mark_eV": -5.9, "upper_mark_eV": -0.4}, "N 2p": {"electrons_per_atom": 2.6, "centre_eV": -7.36, "lower_mark_eV": -11.6, "upper_mark_eV": -1.9}, "S 3p": {"electrons_per_atom": 1.4, "centre_eV": -5.65, "lower_mark_eV": -9.4, "upper_mark_eV": -3.9}, "F 2p": {"electrons_per_atom": 5.1, "centre_eV": -5.55, "lower_mark_eV": -9.1, "upper_mark_eV": -3.6}}, "shares_within_0.3_eV_of_the_valence_band_top_percent": {"O 2p": 93, "C 2p": 6, "the rest": 1}, "shares_within_0.3_eV_of_the_conduction_band_bottom_percent": {"C 2p": 73, "N 2p": 21, "F 2p": 2, "the rest": 3}, "shares_of_the_highest_filled_state_percent": {"O 2p": 86, "C 2p": 13, "the rest": 1}, "shares_of_the_lowest_empty_state_percent": {"C 2p": 73, "N 2p": 21, "F 2p": 2, "the rest": 3}}, "ground_state": {"method": "r²SCAN+rVV10", "program": "our DFT code", "energy_above_hull_meV_per_atom": 379, "magnetic_order": "none"}, "notes_on_the_results": {"notes": ["What a shell has below the lowest energy that is counted, as in the 2s bands of N, O and F, is left out, so its count can be short. That limit may run through a band here, so the marks and centres of C 2p, H 1s and N 2p may depend on it.", "The remaining notes are on the crystal's structure and ground state.", "Its volume ends 10% smaller than in the measured structure from which it began. The calculation leaves out thermal and zero-point expansion."]}, "run_times": {"this_property": ["Our DFT code, r²SCAN+rVV10 single point with density of states (80 atoms, 45 k-points, 250-point k-mesh for the density of states): 7.6 min on 16 vCPUs (Intel Xeon)."]}}